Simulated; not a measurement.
{"formula": "Fe2Se3S", "space_group": "Pm", "property": "surface energy and band edges", "of": {"face": "(1 0 0)", "terminations": ["Se, with Fe at 1.37 Å beneath it as cut", "Se, with Fe at 1.41 Å beneath it as cut"]}, "method": {"name": "r²SCAN on a slab, with HSE06 for the band edges that are marked so", "program": "dft", "known_error": "In our tests on ten faces, ionisation energies were on average 0.4 eV off in HSE06 and 0.8 in r²SCAN, and up to 1.1 and 1.7 too low (MgO), and seven faces' affinities 0.3 and 0.4 eV off on average, and up to 0.9 and 1.2; the surface energy is untested."}, "notes": ["The slab has no spin, so any moment that Fe would take up at the face is left out.", "The band edges given are the crystal's own.", "Broken Se–Se and Se–S bonds may be left dangling, and a face that rebonds can have a far lower energy and other band edges.", "The surface stress is rough: in our test on one face of a metal, it went from 0.8 to 1.9 N/m with the mesh and the thickness.", "The cut isn't flat, but goes round some atoms.", "The cut breaks 10.0 Fe–Se (2.33 to 2.37 Å), 5.0 Se–S (2.48 Å) and 5.0 Se–Se (2.47 Å) bonds per nm², for the two new faces together.", "The slab's two sides differ, so its energy and stress are their means, and any pair of numbers is in the order of the terminations.", "The slab is bare and stoichiometric. A learned potential (PET-OMat) chose its cut and starting positions, from which r²SCAN relaxed it, with its middle held. A reconstruction may have been missed."], "caution": "Some of these results are doubtful; see the notes after them.", "structure": {"cell": {"a": 4.704, "b": 3.534, "c": 5.674, "beta": 91.01}, "sites": [["Fe", "1a", 0, 0, 0], ["Fe", "1b", 0.4848, 0.5, 0.4875], ["Se", "1a", 0.2013, 0, 0.6242], ["Se", "1a", 0.7759, 0, 0.3632], ["Se", "1b", 0.6998, 0.5, 0.869], ["S", "1b", 0.2789, 0.5, 0.1254]], "relaxed_in": "r²SCAN", "starting_structure": "a calculated one from the Open Quantum Materials Database", "slab": {"atoms": 30, "thickness_A": 23.5, "surface_cell": {"a": 3.53, "b": 5.67, "gamma": 90.0}}}, "values": {"mean_surface_energy_J_per_m2": 1.37, "ionisation_energy_eV": [5.68, 5.68], "electron_affinity_eV": [4.86, 4.85], "ionisation_energy_hse06_eV": [6.27, 6.06], "electron_affinity_hse06_eV": [4.66, 4.45], "work_function_eV": [5.52, 5.52], "mean_tensile_surface_stress_averaged_over_directions_N_per_m": 1.6, "outer_atoms_move_out_from_slab_middle_A": [{"Se": 0.06}, {"Se": -0.06}]}, "ground_state": {"method": "r²SCAN", "program": "dft", "energy_above_hull_meV_per_atom": 38, "magnetic_order": "none"}, "notes_on_the_results": {"notes": ["The slab has no gap, because its faces have states of their own or charge passes between them. Moments or a larger reconstruction could open a gap and lower the energy.", "The band edges in HSE06 rest on its gap for the crystal, of 1.61 eV. If this gap lies between the filled and the empty d levels of Fe, HSE06 may overstate it, since in pyrite it sets such levels over 1 eV farther apart than GW does (Zhang and Jiang, 2021, Front. Chem. 9, 747972).", "HSE06 was run on a mesh that is coarse for a slab with no gap, so its band edges are less sure.", "Another cut of this face gives 1.42 J/m², as the mean of its two sides.", "The remaining notes are on the crystal's structure and ground state.", "At its size, the gap in r²SCAN is typically 20 to 40% too narrow, by our tests, and can be under half the real one."]}, "run_times": {"this_property": ["The learned potential PET-OMat, first guess at the structure, which DFT may not use (6 atoms): 8 s on 4 vCPUs (AMD EPYC).", "The learned potential PET-OMat, screening and relaxations of candidate slabs, 4 runs (at most 128 atoms): from 37 s (1 face) to 3.4 min (13 faces) on 16 vCPUs (AMD EPYC), summing to 5.8 min.", "r²SCAN single point, 16 runs: from 16 s (24 atoms, 48 k-points, cell with vacuum) to 2.2 min (42 atoms, 25 k-points, cell with vacuum) on 16 vCPUs, summing to 12 min.", "r²SCAN single point, 10 runs: from 14 s (6 atoms, 288 k-points) to 47 s (18 atoms, 48 k-points, cell with vacuum) on 4 vCPUs, summing to 5.6 min.", "r²SCAN relaxation in a fixed cell, 12 runs (cell with vacuum): from 18 s (18 atoms, 35 k-points, 7 steps) to 62 s (30 atoms, 77 k-points, 5 steps) on 16 vCPUs (AMD EPYC), summing to 6.6 min.", "r²SCAN single point with band energies, 3 runs (cell with vacuum): from 35 s (24 atoms, 48 k-points, bands at 37 k-points) to 96 s (42 atoms, 25 k-points, bands at 38 k-points) on 16 vCPUs (AMD EPYC), summing to 2.8 min.", "r²SCAN single point with band energies, 2 runs (6 atoms, bands at 1 k-point): 11 s (160 k-points) and 16 s (192 k-points) on 4 vCPUs (Intel Xeon).", "HSE06 single point with band energies (6 atoms, 160 k-points, bands at 9 k-points): 20 s on 16 vCPUs (AMD EPYC).", "HSE06 single point, 5 runs (cell with vacuum): from 38 s (18 atoms, 20 k-points) to 2.2 min (18 atoms, 24 k-points) on 16 vCPUs (AMD EPYC), summing to 6.4 min.", "Together these used 9.4 vCPU-hours.", "These runs were for 5 cuts of its faces together."]}}